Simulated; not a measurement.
{"series": "Exchange of hydroxide, oxide or water for C₂H₅NO₂, to give Hf(IV) with 2 × glycinate, at a net charge of q", "what_changes": "the net charge q, by protons", "about": "These values are gathered from the members' own records, and the series may have further members that aren't given here. A pair of members is compared in the methods that have both. The methods disagree on it if two put it in opposite orders, each by more than any stated margin, and it's otherwise too close to tell if one is within that margin. Signs are counted likewise. A percentage is null where the mean size is within the margin. Agreement between methods doesn't show that they're right.", "quantities": [{"quantity": "log₁₀ K of exchange, with 12 outer waters", "methods_and_checks": ["Single points in def2-TZVPD and SMD water, with any CCSD(T) in a local approximation (DLPNO) and near its basis limit, on B3LYP-D4's structures and vibrations of the lowest forms that a learned potential proposed, at 25 °C. Any CCSD(T) has ωB97M-V's outer waters. All methods share their arrangements, which scatter by about 6 kJ/mol a solute, so small differences between members may be chance. We found too few measured constants of this sort to check it. As a rough guide, this is the check of our binding constants. Against 553 binding constants that were measured, or follow from measured constants, ωB97M-V's values with 12 outer waters were 2.5 powers of ten off on average (50% of their mean size), with a mean error of +1.8."], "members": [{"member": "q = +2", "note": "[Hf(C₂H₅NO₂)(OH)₂(H₂O)₃]²⁺ + C₂H₅NO₂ ⇌ [Hf(C₂H₄NO₂)(C₂H₅NO₂)(OH)(H₂O)₃]²⁺ + H₂O.", "ωB97M-V": 0.4, "PBE0-D3(BJ)": 0.5, "r²SCAN-D4": -0.7}, {"member": "q = 0", "note": "[Hf(C₂H₅NO₂)(OH)₄(H₂O)] + C₂H₅NO₂ ⇌ [Hf(C₂H₄NO₂)₂(OH)₂(H₂O)] + 2 H₂O.", "ωB97M-V": 4.8, "PBE0-D3(BJ)": 3.4, "r²SCAN-D4": 1.7, "CCSD(T)": 5.1}, {"member": "q = −2", "note": "[Hf(C₂H₄NO₂)(OH)₅]²⁻ + C₂H₅NO₂ ⇌ [Hf(C₂H₄NO₂)₂(OH)₄]²⁻ + H₂O.", "ωB97M-V": -0.4, "PBE0-D3(BJ)": -1.1, "r²SCAN-D4": -1.8}], "agreement": {"margin": 0.5, "all methods": {"on_each_member's_sign": {"agree": 1, "disagree": 0, "too_close_to_tell": 2}, "on_each_pair's_order": {"agree": 3, "disagree": 0}}, "PBE0-D3(BJ) against ωB97M-V": {"on_each_member's_sign": {"agree": 1, "disagree": 0, "too_close_to_tell": 2}, "on_each_pair's_order": {"agree": 3, "disagree": 0}, "mean_difference": -0.667, "mean_absolute_difference_as_percent_of_the_mean_size": 39.3, "mean_absolute_difference_in_changes_between_members_as_percent_of_their_mean_size": 28.8}, "r²SCAN-D4 against ωB97M-V": {"on_each_member's_sign": {"agree": 1, "disagree": 0, "too_close_to_tell": 2}, "on_each_pair's_order": {"agree": 3, "disagree": 0}, "mean_difference": -1.87, "mean_absolute_difference_as_percent_of_the_mean_size": 100.0, "mean_absolute_difference_in_changes_between_members_as_percent_of_their_mean_size": 38.5}}}, {"quantity": "log₁₀ K of exchange, with no outer waters", "methods_and_checks": ["Single points in def2-TZVPD and SMD water, with any CCSD(T) in a local approximation (DLPNO) and near its basis limit, on B3LYP-D4's structures and vibrations of the lowest forms that a learned potential proposed, at 25 °C. Each species' form was chosen by ωB97M-V, allowing for outer waters, and so needn't be its lowest without them, or in another method. We found too few measured constants of this sort to check it. As a rough guide, this is the check of our binding constants. Against 553 binding constants that were measured, or follow from measured constants, ωB97M-V's values with no outer waters were 9.3 powers of ten off on average (185% of their mean size), with a mean error of +9.3."], "members": [{"member": "q = +2", "note": "[Hf(C₂H₅NO₂)(OH)₂(H₂O)₃]²⁺ + C₂H₅NO₂ ⇌ [Hf(C₂H₄NO₂)(C₂H₅NO₂)(OH)(H₂O)₃]²⁺ + H₂O.", "ωB97M-V": 3.7, "PBE0-D3(BJ)": 4.6, "r²SCAN-D4": 2.9, "LC-ωPBE-D3(BJ)": 4.3}, {"member": "q = 0", "note": "[Hf(C₂H₅NO₂)(OH)₄(H₂O)] + C₂H₅NO₂ ⇌ [Hf(C₂H₄NO₂)₂(OH)₂(H₂O)] + 2 H₂O.", "ωB97M-V": 7.1, "PBE0-D3(BJ)": 6.0, "r²SCAN-D4": 4.4, "LC-ωPBE-D3(BJ)": 7.3, "CCSD(T)": 7.4}, {"member": "q = −2", "note": "[Hf(C₂H₄NO₂)(OH)₅]²⁻ + C₂H₅NO₂ ⇌ [Hf(C₂H₄NO₂)₂(OH)₄]²⁻ + H₂O.", "ωB97M-V": 3.2, "PBE0-D3(BJ)": 3.4, "r²SCAN-D4": 2.5, "LC-ωPBE-D3(BJ)": 3.3}], "agreement": {"margin": 0.5, "all methods": {"on_each_member's_sign": {"agree": 3, "disagree": 0}, "on_each_pair's_order": {"agree": 2, "disagree": 0, "too_close_to_tell": 1}}, "PBE0-D3(BJ) against ωB97M-V": {"on_each_member's_sign": {"agree": 3, "disagree": 0}, "on_each_pair's_order": {"agree": 2, "disagree": 0, "too_close_to_tell": 1}, "mean_difference": 0.0, "mean_absolute_difference_as_percent_of_the_mean_size": 15.7, "mean_absolute_difference_in_changes_between_members_as_percent_of_their_mean_size": 51.3}, "r²SCAN-D4 against ωB97M-V": {"on_each_member's_sign": {"agree": 3, "disagree": 0}, "on_each_pair's_order": {"agree": 2, "disagree": 0, "too_close_to_tell": 1}, "mean_difference": -1.4, "mean_absolute_difference_as_percent_of_the_mean_size": 30.0, "mean_absolute_difference_in_changes_between_members_as_percent_of_their_mean_size": 51.3}, "LC-ωPBE-D3(BJ) against ωB97M-V": {"on_each_member's_sign": {"agree": 3, "disagree": 0}, "on_each_pair's_order": {"agree": 2, "disagree": 0, "too_close_to_tell": 1}, "mean_difference": 0.3, "mean_absolute_difference_as_percent_of_the_mean_size": 6.4, "mean_absolute_difference_in_changes_between_members_as_percent_of_their_mean_size": 12.8}}}, {"quantity": "the product's shortest bond from the centre to that ligand, in Å", "methods_and_checks": ["B3LYP-D4 in C-PCM water, with no outer waters. Each species' form was chosen by ωB97M-V, allowing for outer waters, and so needn't be its lowest without them, or in another method."], "members": [{"member": "q = +2", "note": "In [Hf(C₂H₄NO₂)(C₂H₅NO₂)(OH)(H₂O)₃]²⁺.", "B3LYP-D4": 2.129}, {"member": "q = 0", "note": "In [Hf(C₂H₄NO₂)₂(OH)₂(H₂O)].", "B3LYP-D4": 2.164}, {"member": "q = −2", "note": "In [Hf(C₂H₄NO₂)₂(OH)₄]²⁻.", "B3LYP-D4": 2.317}]}]}